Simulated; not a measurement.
{"formula": "CsBaPS4", "space_group": "Pnma", "property": "dielectric response", "method": {"name": "r²SCAN perturbation theory for the field, and r²SCAN+rVV10 finite displacements for the vibrations, at 0 K", "program": "dft", "known_error": "In our tests against measurements, in r²SCAN, electronic permittivities of main-group and closed-shell compounds were typically 4% too high (65 crystals), and static ones under 20 were 4% off (85, mostly measured at room temperature)."}, "notes": ["The indices and the reflectance, at normal incidence, hold well below the gap and above the vibrations, and the polarisability is by Clausius and Mossotti's relation. A single permittivity is a mean over directions, and the single index and the reflectance follow from the mean electronic permittivity. The principal indices are listed lowest first, and the birefringence is their spread.", "Tensors have x along a and y in the plane of a and b, and a Born tensor is that of the atom at its site's listed position, with a row for each direction of the field. An element's sites are numbered in the structure's order.", "The listed frequencies are harmonic, at Γ and transverse, with each degenerate set given once. Stability away from Γ wasn't calculated.", "The remaining notes are on the crystal's structure and ground state.", "The gap in r²SCAN+rVV10 is typically 20 to 30% too narrow, by our tests."], "structure": {"cell": {"a": 11.618, "b": 6.809, "c": 10.032}, "sites": [["Cs", "4c", 0.0692, 0.25, 0.1387], ["Ba", "4c", 0.1515, 0.25, 0.5979], ["P", "4c", 0.3226, 0.25, 0.8834], ["S", "4c", 0.4104, 0.25, 0.0603], ["S", "4c", 0.4296, 0.25, 0.7212], ["S", "8d", 0.2226, 0.0041, 0.8704]], "relaxed_in": "r²SCAN+rVV10", "starting_structure": "a calculated one from the Materials Project"}, "values": {"static_permittivity": 8.75, "electronic_permittivity": 4.02, "ionic_permittivity": 4.73, "refractive_index": 2.0, "principal_refractive_indices": [1.988, 1.994, 2.03], "birefringence": 0.042, "reflectance_below_the_gap": 0.112, "electronic_polarisability_Å3_per_formula_unit": 23.7, "static_permittivity_tensor": [[8.34, 0, 0], [0, 10.4, 0], [0, 0, 7.46]], "electronic_permittivity_tensor": [[3.95, 0, 0], [0, 4.12, 0], [0, 0, 3.98]], "born_charges_e": [{"site": "Cs", "mean": 1.4, "tensor": [[1.39, 0, -0.15], [0, 1.39, 0], [-0.08, 0, 1.43]]}, {"site": "Ba", "mean": 2.54, "tensor": [[2.54, 0, 0.35], [0, 2.51, 0], [0.2, 0, 2.56]]}, {"site": "P", "mean": 2.48, "tensor": [[2.34, 0, 0], [0, 2.69, 0], [0.1, 0, 2.41]]}, {"site": "S1", "mean": -1.61, "tensor": [[-1.58, 0, -0.42], [0, -1.37, 0], [-0.56, 0, -1.89]]}, {"site": "S2", "mean": -1.57, "tensor": [[-1.8, 0, 0.3], [0, -1.06, 0], [0.33, 0, -1.84]]}, {"site": "S3", "mean": -1.62, "tensor": [[-1.45, -0.48, -0.16], [-0.54, -2.08, 0.18], [-0.23, 0.19, -1.34]]}], "infrared_active_frequencies_cm-1": [40, 41, 58, 60, 63, 68, 78, 95, 98, 98, 109, 130, 132, 137, 141, 142, 209, 213, 216, 260, 262, 264, 284, 290, 424, 425, 548, 552, 553, 562, 570], "permittivity_that_each_adds": [0.41, 0.14, 0.38, 0.01, 0.1, 1.23, 0.0, 0.2, 0.3, 0.04, 0.45, 0.27, 0.26, 0.01, 0.14, 0.3, 0.02, 0.01, 0.01, 0.0, 0.03, 0.02, 0.04, 0.01, 0.0, 0.0, 0.14, 0.06, 0.0, 0.11, 0.04], "other_optical_frequencies_cm-1": [36, 37, 38, 39, 39, 47, 57, 58, 59, 61, 65, 70, 80, 81, 83, 88, 95, 95, 102, 102, 107, 112, 126, 127, 134, 136, 137, 146, 150, 207, 209, 210, 211, 212, 259, 260, 261, 261, 261, 284, 292, 423, 425, 540, 545, 548, 551, 557, 565, 579], "highest_polar_longitudinal_frequency_cm-1": 585}, "ground_state": {"method": "r²SCAN+rVV10", "program": "dft", "energy_above_hull_meV_per_atom": 0, "magnetic_order": "none"}, "notes_on_the_results": {"notes": ["Of the 4.73 that the ions add to the mean permittivity, 1.23 comes from the vibration at 68 cm⁻¹ (kinetic energy 72% S and 18% Cs), 0.45 from that at 109 cm⁻¹ (53% S, 31% Ba and 10% P) and 0.41 from that at 40 cm⁻¹ (81% Cs and 10% Ba). The polar vibrations' mean frequency, weighted by what each adds and taken over inverse squares, is 72 cm⁻¹.", "The lowest optical vibration's kinetic energy is 80% Cs and 11% S, and the highest one's 63% P and 37% S.", "The structure's symmetry forbids piezoelectricity."]}, "run_times": {"this_property": ["r²SCAN+rVV10 finite-difference Γ-point phonons with their ground state (28 atoms, 24 k-points): 4.2 min on 16 vCPUs (Intel Xeon).", "r²SCAN DFPT permittivity and Born charges with their ground state (28 atoms, 24 k-points, further k-points of its own for the field's response): 62 s on 16 vCPUs (AMD EPYC).", "Together these used 83 vCPU-minutes."]}}